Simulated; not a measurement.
{"material": "amorphous Si₀.₉Sc₀.₁O₁.₉₅ on InAlAs₂", "family": "amorphous insulators on silicon, germanium and other cubic channels", "design": {"channel": "InAlAs2", "host": "Si", "guest": "Sc", "share": 0.1, "nitrogen": 0}, "what": "one periodic stack of amorphous Si₀.₉Sc₀.₁O₁.₉₅ and InAlAs₂(001), with two interfaces", "formula": "Al24In24Sc6As40O119Si49", "method": "A stack is periodic, with two abrupt interfaces on InAlAs₂(001), and has no native oxide, interlayer, hydrogen or fixed charge. Both of the channel's faces end in Al and In. The insulator has just enough extra anions to take the electrons of the faces' cut bonds. The channel is an unstrained, ordered cell of eight atoms, and not a random alloy. The insulator was melted and quenched between the faces by the learned potential PET-MAD, with every mass set to 25 u, under restraints that keep the channel whole, its back bonds free of anions, the anions apart and the film unpolarised. Then r²SCAN relaxed it for up to about eight steps at one k-point, with the channel's inner planes held, and lined up the two sides by the potentials at their atoms. The insulator's edges are medians over 6 cells of the glass alone, which PET-MAD quenched and r²SCAN relaxed. They are from PBE0 with 1/ε∞ of exact exchange, in one snapshot of PET-MAD's zero-point and 300 K vibrations. The channel's edges are HSE06's at r²SCAN's lattice, with the valence edge raised as spin–orbit coupling raises r²SCAN's. The code is our DFT code, but for the channel's lattice and spin–orbit shift and the glass's ε∞, which are VASP's.", "check_against_measurements": {"summary": "This method failed its check, against internal photoemission from one group on 12 channels and photoemission from seven groups on silicon. Between channels, a change in the insulator's conduction edge over the channel's valence edge was 0.68 eV off (root mean square), where 0.5 was allowed and predicting no change gives 0.70. A change of insulator was 0.69 eV off for electrons, against 0.64, and 0.87 for holes, against 0.92. Without silica, both were about twice as far off as predicting no change. Against internal photoemission, the conduction edges of insulators other than silica lay 0.5 eV too low on silicon, on average, and 0.5 eV too high on germanium. Barriers for holes were 0.7 eV too high on average, and Al₂O₃'s and HfO₂'s on silicon 0.9 to 2.3 eV too high. Nine of the alloy channels weren't compared, SiGe among them. The channel's gap, which the barrier for electrons subtracts, is unchecked, as are the density, the permittivity and the bonds.", "properties": {}}, "caveats": ["The potential feels no long-range field, and it sets where the ions near the interface end up, and so the interface's dipole. Melting eight pairs again in r²SCAN moved their mean barriers by up to 0.7 eV, and the standard errors leave that out.", "A stack has a gap if r²SCAN gives it over 0.3 eV at its one k-point. The others are averaged in, and the mean is unsound if they are the majority.", "By our own rule, a cell is partly crystallised if its cations' strongest Bragg peak is over half a perfect crystal's. Glassy ones have 0.15 to 0.4 of it, and some lie between.", "The hybrid's gaps of these glasses can miss those of real films by about 2 eV either way. Silica's is 9.9 eV against a measured 8.9 (Afanas'ev and Stesmans, 2000)."], "this_stack": {"electron_barrier_ev": 3.781, "hole_barrier_ev": 3.986, "r2scan_gap_at_one_k_point_ev": 0.069}, "mean_of_all_stacks": {"electron_barrier_ev": 3.291, "hole_barrier_ev": 4.475, "percent_with_a_gap": 90.0}, "partly_crystallised": false, "strongest_bragg_peak_of_the_cations": 0.15, "mean_atom_of_the_channel_faces": {"bonds_to_insulator_anions": 2.312, "bonds_to_insulator_cations": 0.188, "bonds_along_the_face": 0.0, "share_with_under_four_bonds": 0.062}, "largest_force_left_ev_angstrom": 0.224, "quench_ps": 13.8, "structure_from_learned_potential": {"lattice_angstrom": [[11.771, 0.0, 0.0], [0.0, 11.771, 0.0], [0.0, 0.0, 34.378]], "sites_fractional": [["Al", 0.9767, 0.0373, 0.4371], ["In", 0.2201, 0.2335, 0.424], ["Al", 0.0192, 0.5732, 0.4479], ["In", 0.2461, 0.7382, 0.415], ["Al", 0.5376, 0.0282, 0.4307], ["In", 0.7392, 0.2524, 0.4038], ["Al", 0.5222, 0.5368, 0.4535], ["In", 0.7234, 0.7235, 0.4171], ["As", 0.0988, 0.3773, 0.3856], ["As", 0.3925, 0.1283, 0.3894], ["As", 0.1094, 0.8855, 0.3859], ["As", 0.4089, 0.6206, 0.3854], ["As", 0.5961, 0.3987, 0.3835], ["As", 0.8994, 0.1273, 0.3773], ["As", 0.6044, 0.8778, 0.3838], ["As", 0.8977, 0.619, 0.3868], ["Al", 0.0102, 0.2575, 0.339], ["In", 0.2551, 0.0, 0.3441], ["Al", 0.0039, 0.7528, 0.343], ["In", 0.2509, 0.4949, 0.3458], ["Al", 0.499, 0.2548, 0.3426], ["In", 0.7505, 0.9966, 0.3419], ["Al", 0.4969, 0.7499, 0.3406], ["In", 0.7533, 0.4991, 0.3422], ["As", 0.1142, 0.125, 0.2996], ["As", 0.3858, 0.375, 0.2996], ["As", 0.1142, 0.625, 0.2996], ["As", 0.3858, 0.875, 0.2996], ["As", 0.6142, 0.125, 0.2996], ["As", 0.8858, 0.375, 0.2996], ["As", 0.6142, 0.625, 0.2996], ["As", 0.8858, 0.875, 0.2996], ["Al", 0.0, 0.0, 0.2568], ["In", 0.25, 0.25, 0.2568], ["Al", 0.0, 0.5, 0.2568], ["In", 0.25, 0.75, 0.2568], ["Al", 0.5, 0.0, 0.2568], ["In", 0.75, 0.25, 0.2568], ["Al", 0.5, 0.5, 0.2568], ["In", 0.75, 0.75, 0.2568], ["As", 0.1142, 0.375, 0.214], ["As", 0.3858, 0.125, 0.214], ["As", 0.1142, 0.875, 0.214], ["As", 0.3858, 0.625, 0.214], ["As", 0.6142, 0.375, 0.214], ["As", 0.8858, 0.125, 0.214], ["As", 0.6142, 0.875, 0.214], ["As", 0.8858, 0.625, 0.214], ["Al", 0.0, 0.25, 0.1712], ["In", 0.25, 0.0, 0.1712], ["Al", 0.0, 0.75, 0.1712], ["In", 0.25, 0.5, 0.1712], ["Al", 0.5, 0.25, 0.1712], ["In", 0.75, 0.0, 0.1712], ["Al", 0.5, 0.75, 0.1712], ["In", 0.75, 0.5, 0.1712], ["As", 0.1142, 0.125, 0.1284], ["As", 0.3858, 0.375, 0.1284], ["As", 0.1142, 0.625, 0.1284], ["As", 0.3858, 0.875, 0.1284], ["As", 0.6142, 0.125, 0.1284], ["As", 0.8858, 0.375, 0.1284], ["As", 0.6142, 0.625, 0.1284], ["As", 0.8858, 0.875, 0.1284], ["Al", 0.9959, 0.0046, 0.0871], ["In", 0.2473, 0.255, 0.0824], ["Al", 0.0081, 0.4962, 0.0857], ["In", 0.2609, 0.7375, 0.0843], ["Al", 0.497, 0.0067, 0.0866], ["In", 0.7463, 0.2499, 0.085], ["Al", 0.4996, 0.5017, 0.0842], ["In", 0.7538, 0.7468, 0.0864], ["As", 0.1098, 0.3803, 0.0367], ["As", 0.409, 0.149, 0.0426], ["As", 0.1185, 0.8813, 0.0497], ["As", 0.3795, 0.6051, 0.0377], ["As", 0.609, 0.3722, 0.0434], ["As", 0.8761, 0.1157, 0.0432], ["As", 0.6012, 0.8636, 0.0497], ["As", 0.9059, 0.6314, 0.0447], ["Al", 0.9645, 0.2613, 0.9992], ["In", 0.274, 0.9989, 0.0165], ["Al", 0.0523, 0.7383, 0.0038], ["In", 0.2691, 0.4371, 0.9793], ["Al", 0.5126, 0.2689, 0.9769], ["In", 0.7404, 0.9733, 0.0065], ["Al", 0.4743, 0.7638, 0.002], ["In", 0.7634, 0.4979, 0.0121], ["O", 0.3559, 0.3215, 0.6641], ["O", 0.4732, 0.2612, 0.7694], ["O", 0.267, 0.3412, 0.7789], ["O", 0.0267, 0.7121, 0.5644], ["O", 0.7677, 0.4529, 0.5129], ["O", 0.4455, 0.7842, 0.5796], ["O", 0.5895, 0.1307, 0.8953], ["O", 0.0517, 0.1703, 0.9746], ["Si", 0.7506, 0.1246, 0.4751], ["O", 0.0561, 0.7973, 0.6339], ["O", 0.9518, 0.0333, 0.8668], ["Si", 0.8914, 0.7665, 0.5569], ["Sc", 0.5446, 0.3274, 0.6537], ["O", 0.0555, 0.9196, 0.9233], ["O", 0.9251, 0.5884, 0.7737], ["O", 0.5623, 0.9198, 0.9244], ["O", 0.9689, 0.4866, 0.4838], ["Si", 0.0201, 0.2615, 0.6336], ["O", 0.1014, 0.0285, 0.7841], ["Si", 0.7342, 0.7744, 0.6902], ["O", 0.3041, 0.569, 0.9383], ["O", 0.9196, 0.9, 0.4437], ["Si", 0.3346, 0.1089, 0.5581], ["Si", 0.3061, 0.5467, 0.6153], ["O", 0.1162, 0.0893, 0.454], ["O", 0.8063, 0.4418, 0.8223], ["O", 0.7222, 0.6445, 0.6759], ["Si", 0.0315, 0.2321, 0.5468], ["O", 0.2557, 0.7768, 0.7339], ["O", 0.8066, 0.6672, 0.8372], ["Si", 0.1362, 0.0671, 0.7401], ["O", 0.1953, 0.4074, 0.7099], ["Si", 0.5714, 0.2026, 0.7961], ["O", 0.4021, 0.8753, 0.6866], ["Si", 0.4178, 0.0146, 0.836], ["O", 0.3632, 0.7045, 0.7968], ["Si", 0.2377, 0.7259, 0.7777], ["Si", 0.5221, 0.9348, 0.673], ["O", 0.9287, 0.2998, 0.5257], ["O", 0.7013, 0.0506, 0.5098], ["O", 0.4296, 0.8896, 0.7615], ["O", 0.2637, 0.4212, 0.6025], ["Si", 0.8732, 0.5583, 0.8184], ["Si", 0.6804, 0.701, 0.5073], ["O", 0.323, 0.5403, 0.6628], ["O", 0.5459, 0.045, 0.6977], ["O", 0.2561, 0.0047, 0.7284], ["O", 0.581, 0.4853, 0.6524], ["O", 0.5588, 0.9585, 0.5555], ["O", 0.2267, 0.2889, 0.9493], ["Si", 0.903, 0.4346, 0.5206], ["O", 0.4558, 0.8822, 0.8367], ["O", 0.0426, 0.0238, 0.71], ["O", 0.1452, 0.3096, 0.543], ["Si", 0.6795, 0.6763, 0.7678], ["O", 0.5842, 0.7499, 0.7931], ["Si", 0.0494, 0.5374, 0.7875], ["O", 0.0054, 0.202, 0.5914], ["O", 0.9307, 0.8473, 0.5202], ["O", 0.7994, 0.3383, 0.902], ["O", 0.0439, 0.1099, 0.5259], ["O", 0.1374, 0.2054, 0.739], ["O", 0.5139, 0.0961, 0.8187], ["O", 0.8806, 0.11, 0.4661], ["O", 0.7278, 0.7742, 0.7372], ["Si", 0.3197, 0.4326, 0.6927], ["O", 0.4567, 0.1586, 0.5453], ["O", 0.8535, 0.348, 0.9783], ["O", 0.9134, 0.7728, 0.8914], ["O", 0.4358, 0.1761, 0.9452], ["O", 0.7014, 0.4952, 0.9526], ["O", 0.9356, 0.4911, 0.5621], ["O", 0.5809, 0.4153, 0.4704], ["Si", 0.9315, 0.8597, 0.6377], ["O", 0.6293, 0.8475, 0.6732], ["O", 0.169, 0.5702, 0.4406], ["O", 0.7312, 0.2613, 0.4779], ["O", 0.6878, 0.7478, 0.8967], ["O", 0.603, 0.3229, 0.5391], ["Si", 0.9151, 0.8032, 0.4754], ["O", 0.4481, 0.406, 0.9697], ["Si", 0.8161, 0.0205, 0.8632], ["Sc", 0.3668, 0.9381, 0.9347], ["O", 0.2611, 0.1115, 0.5179], ["Si", 0.6732, 0.5749, 0.6394], ["Si", 0.1648, 0.1683, 0.9478], ["O", 0.6165, 0.6661, 0.6094], ["O", 0.5461, 0.7107, 0.9575], ["O", 0.5747, 0.6463, 0.535], ["O", 0.1196, 0.1346, 0.9042], ["Si", 0.9389, 0.0656, 0.6823], ["O", 0.3956, 0.885, 0.9893], ["O", 0.4241, 0.2798, 0.8731], ["Si", 0.462, 0.9187, 0.5853], ["O", 0.6774, 0.179, 0.7701], ["O", 0.2137, 0.5046, 0.5149], ["O", 0.152, 0.9228, 0.5028], ["Si", 0.478, 0.2924, 0.5554], ["O", 0.9905, 0.5899, 0.6267], ["Si", 0.5983, 0.9577, 0.5114], ["O", 0.9628, 0.1952, 0.6688], ["Si", 0.7963, 0.7716, 0.8677], ["O", 0.6471, 0.077, 0.9707], ["O", 0.7768, 0.1315, 0.8409], ["O", 0.9523, 0.9926, 0.6418], ["Si", 0.458, 0.1713, 0.8995], ["O", 0.3076, 0.7917, 0.9249], ["Si", 0.0763, 0.6819, 0.6099], ["O", 0.8034, 0.7246, 0.4722], ["Si", 0.1455, 0.0582, 0.5003], ["Si", 0.7506, 0.3627, 0.9441], ["Sc", 0.5232, 0.5253, 0.9376], ["O", 0.3729, 0.3578, 0.5341], ["O", 0.6004, 0.3024, 0.831], ["O", 0.407, 0.4395, 0.7299], ["O", 0.2876, 0.1871, 0.5939], ["Sc", 0.6808, 0.1333, 0.7137], ["O", 0.7833, 0.894, 0.8457], ["O", 0.9534, 0.3797, 0.6301], ["O", 0.3907, 0.0553, 0.8819], ["O", 0.3035, 0.0251, 0.8109], ["O", 0.3833, 0.5333, 0.4657], ["O", 0.009, 0.5372, 0.8333], ["O", 0.2436, 0.0526, 0.9584], ["O", 0.1798, 0.8266, 0.8025], ["Sc", 0.7738, 0.298, 0.8481], ["O", 0.4986, 0.962, 0.6272], ["O", 0.8651, 0.8319, 0.5965], ["O", 0.0237, 0.7149, 0.4713], ["O", 0.1623, 0.6115, 0.7773], ["O", 0.0615, 0.4093, 0.7695], ["O", 0.6654, 0.2547, 0.6772], ["Si", 0.9101, 0.4909, 0.6087], ["Si", 0.0675, 0.0151, 0.8899], ["Si", 0.2452, 0.3665, 0.5167], ["O", 0.2598, 0.7105, 0.4856], ["Si", 0.5165, 0.6662, 0.5777], ["O", 0.5072, 0.9842, 0.4772], ["O", 0.3427, 0.9784, 0.5722], ["Si", 0.1608, 0.3368, 0.7492], ["O", 0.1545, 0.9612, 0.859], ["O", 0.4173, 0.5751, 0.5895], ["Si", 0.6442, 0.0409, 0.9261], ["O", 0.6506, 0.8346, 0.5027], ["O", 0.2413, 0.3196, 0.4735], ["O", 0.1815, 0.6942, 0.9849], ["O", 0.787, 0.6899, 0.5418], ["O", 0.733, 0.8388, 0.9669], ["O", 0.1128, 0.6981, 0.9136], ["O", 0.1537, 0.2741, 0.6428], ["Si", 0.6677, 0.3656, 0.5009], ["Si", 0.4968, 0.3815, 0.8516], ["O", 0.7671, 0.0127, 0.908], ["O", 0.8566, 0.815, 0.6733], ["O", 0.779, 0.5156, 0.6162], ["O", 0.5344, 0.472, 0.8836], ["O", 0.8198, 0.0499, 0.7022], ["Sc", 0.1312, 0.7709, 0.516], ["Si", 0.4604, 0.8038, 0.7972], ["Si", 0.3343, 0.8902, 0.7268], ["Si", 0.2767, 0.2965, 0.623], ["Si", 0.0106, 0.788, 0.9235], ["Si", 0.2291, 0.6865, 0.9399], ["O", 0.6227, 0.6437, 0.464], ["O", 0.6409, 0.2887, 0.9535], ["O", 0.9625, 0.7682, 0.9665], ["O", 0.2067, 0.642, 0.6055], ["Si", 0.182, 0.9597, 0.8138], ["O", 0.4368, 0.4375, 0.8131], ["Si", 0.6386, 0.802, 0.9369], ["O", 0.4751, 0.3097, 0.6011], ["Si", 0.2609, 0.5733, 0.4776], ["Si", 0.3978, 0.3743, 0.7729], ["O", 0.6691, 0.1014, 0.4355]]}, "structure_after_r2scan": {"lattice_angstrom": [[11.771, 0.0, 0.0], [0.0, 11.771, 0.0], [0.0, 0.0, 34.378]], "sites_fractional": [["Al", 0.9601, 0.0967, 0.4449], ["In", 0.2225, 0.2493, 0.4278], ["Al", 0.9946, 0.6129, 0.456], ["In", 0.236, 0.723, 0.4096], ["Al", 0.5224, 0.0363, 0.4285], ["In", 0.7559, 0.2411, 0.3998], ["Al", 0.4896, 0.5531, 0.4583], ["In", 0.7092, 0.723, 0.4199], ["As", 0.0959, 0.3828, 0.387], ["As", 0.3805, 0.1355, 0.3881], ["As", 0.104, 0.8786, 0.388], ["As", 0.4091, 0.6116, 0.3868], ["As", 0.606, 0.3859, 0.3859], ["As", 0.9129, 0.1146, 0.3752], ["As", 0.5944, 0.8779, 0.3845], ["As", 0.8884, 0.624, 0.3902], ["Al", 0.0123, 0.2603, 0.3391], ["In", 0.2479, 0.9965, 0.3448], ["Al", 0.9996, 0.7515, 0.3438], ["In", 0.2471, 0.4904, 0.3449], ["Al", 0.5007, 0.2542, 0.3428], ["In", 0.746, 0.9909, 0.3426], ["Al", 0.495, 0.7473, 0.3409], ["In", 0.7508, 0.4973, 0.3432], ["As", 0.1142, 0.125, 0.2996], ["As", 0.3858, 0.375, 0.2996], ["As", 0.1142, 0.625, 0.2996], ["As", 0.3858, 0.875, 0.2996], ["As", 0.6142, 0.125, 0.2996], ["As", 0.8858, 0.375, 0.2996], ["As", 0.6142, 0.625, 0.2996], ["As", 0.8858, 0.875, 0.2996], ["Al", 0.0, 0.0, 0.2568], ["In", 0.25, 0.25, 0.2568], ["Al", 0.0, 0.5, 0.2568], ["In", 0.25, 0.75, 0.2568], ["Al", 0.5, 0.0, 0.2568], ["In", 0.75, 0.25, 0.2568], ["Al", 0.5, 0.5, 0.2568], ["In", 0.75, 0.75, 0.2568], ["As", 0.1142, 0.375, 0.214], ["As", 0.3858, 0.125, 0.214], ["As", 0.1142, 0.875, 0.214], ["As", 0.3858, 0.625, 0.214], ["As", 0.6142, 0.375, 0.214], ["As", 0.8858, 0.125, 0.214], ["As", 0.6142, 0.875, 0.214], ["As", 0.8858, 0.625, 0.214], ["Al", 0.0, 0.25, 0.1712], ["In", 0.25, 0.0, 0.1712], ["Al", 0.0, 0.75, 0.1712], ["In", 0.25, 0.5, 0.1712], ["Al", 0.5, 0.25, 0.1712], ["In", 0.75, 0.0, 0.1712], ["Al", 0.5, 0.75, 0.1712], ["In", 0.75, 0.5, 0.1712], ["As", 0.1142, 0.125, 0.1284], ["As", 0.3858, 0.375, 0.1284], ["As", 0.1142, 0.625, 0.1284], ["As", 0.3858, 0.875, 0.1284], ["As", 0.6142, 0.125, 0.1284], ["As", 0.8858, 0.375, 0.1284], ["As", 0.6142, 0.625, 0.1284], ["As", 0.8858, 0.875, 0.1284], ["Al", 0.9914, 0.0069, 0.0861], ["In", 0.2442, 0.2567, 0.0825], ["Al", 0.0038, 0.498, 0.085], ["In", 0.2541, 0.743, 0.0843], ["Al", 0.4937, 0.0096, 0.0863], ["In", 0.7431, 0.2541, 0.086], ["Al", 0.496, 0.5035, 0.0849], ["In", 0.7503, 0.7503, 0.0861], ["As", 0.1003, 0.3741, 0.0358], ["As", 0.4055, 0.1521, 0.0418], ["As", 0.1076, 0.8783, 0.0477], ["As", 0.3715, 0.6066, 0.0384], ["As", 0.6028, 0.3715, 0.0442], ["As", 0.8655, 0.118, 0.0419], ["As", 0.5927, 0.8625, 0.0497], ["As", 0.8972, 0.6309, 0.044], ["Al", 0.9465, 0.2601, 0.9958], ["In", 0.2642, 0.0012, 0.0178], ["Al", 0.0383, 0.7343, 0.0016], ["In", 0.2571, 0.4252, 0.979], ["Al", 0.4988, 0.2465, 0.974], ["In", 0.7183, 0.9861, 0.0049], ["Al", 0.4619, 0.766, 0.002], ["In", 0.7521, 0.499, 0.0109], ["O", 0.3114, 0.3344, 0.6692], ["O", 0.4387, 0.2714, 0.7694], ["O", 0.2285, 0.341, 0.7798], ["O", 0.9766, 0.7166, 0.566], ["O", 0.7328, 0.4562, 0.5047], ["O", 0.4319, 0.8089, 0.5817], ["O", 0.5551, 0.1278, 0.8924], ["O", 0.0281, 0.1676, 0.9698], ["Si", 0.7162, 0.1384, 0.4752], ["O", 0.0059, 0.8082, 0.6341], ["O", 0.9261, 0.0452, 0.8736], ["Si", 0.8469, 0.7764, 0.5573], ["Sc", 0.5052, 0.3357, 0.6625], ["O", 0.0418, 0.9077, 0.921], ["O", 0.8818, 0.5877, 0.7702], ["O", 0.5386, 0.9193, 0.9233], ["O", 0.9367, 0.5275, 0.4909], ["Si", 0.9733, 0.274, 0.6343], ["O", 0.0606, 0.0371, 0.7797], ["Si", 0.6978, 0.7787, 0.6951], ["O", 0.2975, 0.5633, 0.9396], ["O", 0.9273, 0.9605, 0.4557], ["Si", 0.3146, 0.1336, 0.5649], ["Si", 0.2555, 0.5618, 0.6204], ["O", 0.1055, 0.1251, 0.4588], ["O", 0.7669, 0.4553, 0.823], ["O", 0.684, 0.6485, 0.6819], ["Si", 0.9987, 0.2537, 0.5467], ["O", 0.2217, 0.7809, 0.7264], ["O", 0.7737, 0.6839, 0.832], ["Si", 0.0998, 0.0745, 0.736], ["O", 0.1542, 0.4225, 0.7128], ["Si", 0.5335, 0.2086, 0.7965], ["O", 0.3674, 0.8963, 0.6815], ["Si", 0.377, 0.015, 0.8328], ["O", 0.3174, 0.7067, 0.7915], ["Si", 0.1958, 0.7307, 0.7699], ["Si", 0.4952, 0.9491, 0.6742], ["O", 0.9027, 0.3236, 0.5234], ["O", 0.6988, 0.0287, 0.5025], ["O", 0.3929, 0.8888, 0.7568], ["O", 0.2194, 0.4339, 0.6089], ["Si", 0.8375, 0.568, 0.8163], ["Si", 0.6253, 0.7031, 0.5144], ["O", 0.279, 0.5578, 0.6676], ["O", 0.5151, 0.0568, 0.7008], ["O", 0.2204, 0.011, 0.7264], ["O", 0.5282, 0.4972, 0.6668], ["O", 0.5405, 0.9907, 0.5544], ["O", 0.2082, 0.282, 0.9483], ["Si", 0.8618, 0.4547, 0.5209], ["O", 0.4134, 0.8823, 0.8323], ["O", 0.0121, 0.0332, 0.7035], ["O", 0.1166, 0.3236, 0.5451], ["Si", 0.6441, 0.6802, 0.7702], ["O", 0.5396, 0.7445, 0.7923], ["Si", 0.009, 0.5431, 0.7836], ["O", 0.9639, 0.2237, 0.5906], ["O", 0.8938, 0.8709, 0.5264], ["O", 0.7755, 0.3478, 0.8998], ["O", 0.0121, 0.1318, 0.5253], ["O", 0.1014, 0.2129, 0.7361], ["O", 0.4729, 0.0994, 0.8165], ["O", 0.8426, 0.175, 0.4616], ["O", 0.7011, 0.7781, 0.7425], ["Si", 0.2791, 0.449, 0.6964], ["O", 0.4341, 0.1902, 0.5527], ["O", 0.8351, 0.3491, 0.9764], ["O", 0.8987, 0.7613, 0.8881], ["O", 0.4087, 0.1641, 0.9432], ["O", 0.6765, 0.4938, 0.9534], ["O", 0.8666, 0.4998, 0.5656], ["O", 0.5339, 0.4202, 0.4704], ["Si", 0.8793, 0.8655, 0.6381], ["O", 0.5901, 0.8511, 0.6812], ["O", 0.1459, 0.6046, 0.4495], ["O", 0.658, 0.2481, 0.493], ["O", 0.6724, 0.7507, 0.8972], ["O", 0.5647, 0.3758, 0.5451], ["Si", 0.8908, 0.8511, 0.4784], ["O", 0.434, 0.3891, 0.9708], ["Si", 0.7925, 0.0322, 0.867], ["Sc", 0.3468, 0.9352, 0.935], ["O", 0.2369, 0.136, 0.5259], ["Si", 0.6219, 0.5764, 0.6482], ["Si", 0.1475, 0.1606, 0.9464], ["O", 0.5671, 0.6665, 0.6175], ["O", 0.531, 0.7126, 0.958], ["O", 0.5314, 0.6425, 0.5426], ["O", 0.1162, 0.1202, 0.9022], ["Si", 0.8971, 0.0719, 0.6808], ["O", 0.3806, 0.8851, 0.9898], ["O", 0.3855, 0.2776, 0.8733], ["Si", 0.4524, 0.9433, 0.5865], ["O", 0.6448, 0.1875, 0.773], ["O", 0.1813, 0.5163, 0.5195], ["O", 0.1306, 0.9501, 0.5082], ["Si", 0.4496, 0.3249, 0.5631], ["O", 0.9224, 0.6066, 0.6288], ["Si", 0.5757, 0.9661, 0.5103], ["O", 0.91, 0.202, 0.6668], ["Si", 0.7774, 0.7777, 0.8673], ["O", 0.6023, 0.0804, 0.971], ["O", 0.754, 0.1401, 0.8429], ["O", 0.8944, 0.9997, 0.6401], ["Si", 0.4225, 0.1652, 0.897], ["O", 0.2929, 0.7864, 0.9251], ["Si", 0.0186, 0.6881, 0.6121], ["O", 0.7735, 0.7979, 0.4673], ["Si", 0.1263, 0.0838, 0.5049], ["Si", 0.7292, 0.3645, 0.9427], ["Sc", 0.4954, 0.5206, 0.9395], ["O", 0.3389, 0.3831, 0.5435], ["O", 0.5627, 0.3043, 0.8324], ["O", 0.3652, 0.4535, 0.7338], ["O", 0.2614, 0.2048, 0.6015], ["Sc", 0.6524, 0.1428, 0.7167], ["O", 0.7645, 0.9048, 0.8495], ["O", 0.9123, 0.3951, 0.6335], ["O", 0.3553, 0.0504, 0.8795], ["O", 0.2623, 0.0282, 0.8081], ["O", 0.3577, 0.5835, 0.4745], ["O", 0.9735, 0.5531, 0.83], ["O", 0.2232, 0.0468, 0.9602], ["O", 0.1367, 0.8332, 0.793], ["Sc", 0.7395, 0.3061, 0.8469], ["O", 0.501, 0.9789, 0.6281], ["O", 0.8095, 0.8291, 0.5983], ["O", 0.993, 0.7537, 0.4757], ["O", 0.1179, 0.6176, 0.7698], ["O", 0.0216, 0.41, 0.7711], ["O", 0.6351, 0.2665, 0.6818], ["Si", 0.8505, 0.4984, 0.6124], ["Si", 0.0475, 0.0082, 0.8889], ["Si", 0.2195, 0.3828, 0.5206], ["O", 0.2233, 0.7305, 0.5066], ["Si", 0.473, 0.6787, 0.5842], ["O", 0.4897, 0.004, 0.476], ["O", 0.3302, 0.0037, 0.5786], ["Si", 0.1224, 0.3416, 0.7498], ["O", 0.1103, 0.9503, 0.8528], ["O", 0.3614, 0.6039, 0.5947], ["Si", 0.6104, 0.0459, 0.9256], ["O", 0.5875, 0.8312, 0.5083], ["O", 0.2349, 0.3373, 0.4775], ["O", 0.1677, 0.6864, 0.984], ["O", 0.7489, 0.6988, 0.5377], ["O", 0.7131, 0.8494, 0.9663], ["O", 0.1014, 0.6865, 0.9121], ["O", 0.1057, 0.2809, 0.6465], ["Si", 0.6211, 0.3763, 0.5027], ["Si", 0.459, 0.3811, 0.8533], ["O", 0.7387, 0.0279, 0.9113], ["O", 0.8159, 0.8214, 0.6763], ["O", 0.7196, 0.507, 0.6242], ["O", 0.5018, 0.4674, 0.8858], ["O", 0.7883, 0.0531, 0.7066], ["Sc", 0.0903, 0.8038, 0.5243], ["Si", 0.4167, 0.8033, 0.7931], ["Si", 0.2982, 0.8971, 0.7218], ["Si", 0.2293, 0.31, 0.6294], ["Si", 0.997, 0.7757, 0.9204], ["Si", 0.2168, 0.6791, 0.9393], ["O", 0.6065, 0.644, 0.4705], ["O", 0.6248, 0.2823, 0.9511], ["O", 0.9483, 0.7549, 0.9634], ["O", 0.1477, 0.6456, 0.611], ["Si", 0.1402, 0.9627, 0.8081], ["O", 0.395, 0.4396, 0.8162], ["Si", 0.6199, 0.8052, 0.9367], ["O", 0.4546, 0.3385, 0.6087], ["Si", 0.2322, 0.6054, 0.4888], ["Si", 0.3581, 0.3806, 0.775], ["O", 0.6516, 0.1136, 0.4328]]}, "definitions": "The barrier for holes is the channel's valence edge less the insulator's, and that for electrons is the insulator's conduction edge less the channel's. By our own rule, the glass's valence edge passes over one filled level for every 20 anions, which in oxides usually puts it 0.2 to 0.7 eV under the highest, and with nitrogen can put it further. Its conduction edge passes over up to as many empty levels that are spread over fewer than ten atoms.", "run_times": ["r²SCAN and HSE06 on the channel's crystal in our DFT code (8 atoms): 322 s on 16 vCPUs (Intel Xeon).", "melt, quench and vibrations of the glass with PET-MAD, 6 runs (115 atoms): 929 to 3,135 s each on 4 vCPUs (AMD EPYC, Intel Xeon).", "r²SCAN relaxation of the glass in our DFT code, 6 runs (115 atoms): 183 to 496 s each on 16 vCPUs (AMD EPYC, Intel Xeon).", "levels of the glass in our DFT code, once with HSE06 and twice with dielectric-dependent PBE0, 6 runs (115 atoms): 244 to 432 s each on 16 vCPUs (AMD EPYC, Intel Xeon).", "melt and quench of the insulator on the channel with PET-MAD, 10 runs (262 atoms): 617 to 1,680 s each on 16 vCPUs (AMD EPYC, Intel Xeon).", "r²SCAN relaxation of the stack in our DFT code, 10 runs (262 atoms): 230 to 549 s each on 16 vCPUs (AMD EPYC, Intel Xeon)."]}